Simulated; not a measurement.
{"formula": "Cs2Li2UTe4", "space_group": "C2/m", "property": "effective masses", "method": {"name": "r²SCAN+rVV10 without spin–orbit coupling or phonons, as the bare bands' conductivity masses, averaged over each edge's carriers at 300 K", "program": "The DFT code and BoltzTraP2 26.3.1"}, "notes": ["A carrier's mass is the harmonic mean over directions.", "The distance to the next band is the least at one k-point, among the states within 0.1 eV of the edge.", "The moments are held in their order, which a real crystal may have lost at 300 K. Another order, even of nearly the same energy, can halve or double a heavy mass.", "Values are capped at 50 mₑ. A heavier mass is only rough, and the interpolation's noise can make it far too light.", "In reality an actinide's 5f bands are much changed by spin–orbit coupling and by correlation, which are left out, so the figures for any edge that is made of them are only a rough guide.", "The remaining notes are on the crystal's structure and ground state.", "A partly filled 5f shell has several states in r²SCAN, and a calculation can end in one that is up to 0.1 eV per atom above the lowest, with another gap and another ranking of the magnetic orders. In our tests, r²SCAN's volumes for metals with moments on uranium ran from 4% too small to 7% too large.", "With spin–orbit coupling a gap in r²SCAN+rVV10 is usually too narrow, so it needn't be nearer the real one than the gap without.", "r²SCAN+rVV10 can choose the wrong magnetic order, or give one to a crystal that really has none."], "caution": "Some of these results are doubtful; see the notes after them.", "structure": {"cell": {"a": 16.732, "b": 4.606, "c": 8.731, "beta": 108.88}, "sites": [["Cs", "4i", 0.1367, 0, 0.5639], ["Li", "4i", 0.3196, 0, 0.0138], ["U", "2a", 0, 0, 0], ["Te", "4i", 0.192, 0, 0.164], ["Te", "4i", 0.4845, 0, 0.227]], "relaxed_in": "r²SCAN+rVV10", "starting_structure": "a calculated one from the Alexandria database"}, "values": {"electron_mass_mₑ": 6.1, "electron_masses_by_direction_mₑ": {"along b": 2.2, "at 25° from [101]": 26, "at 11° from [10−1]": "over 50"}, "electron_density_of_states_mass_mₑ": 6.8, "effective_density_of_conduction_states_at_300_K_per_cm3": 4.4e+20, "distance_to_the_next_conduction_band_of_its_spin_eV": 0.22, "hole_mass_mₑ": 1.1, "hole_masses_by_direction_mₑ": {"along b": 0.37, "at 25° from [101]": 18, "at 11° from [10−1]": "over 50"}, "hole_density_of_states_mass_mₑ": 2.7, "effective_density_of_valence_states_at_300_K_per_cm3": 1.1e+20, "distance_to_the_next_valence_band_of_its_spin_eV": 0.46}, "ground_state": {"method": "r²SCAN+rVV10", "program": "dft", "energy_above_hull_meV_per_atom": 0, "magnetic_order": "antiferromagnetic", "kind_of_order_is_decided_in_this_method": false}, "notes_on_the_results": {"notes": ["Electrons: 2.19 mₑ along b, 26.5 at 25° from [101] and 3000 at 11° from [10−1], with a harmonic mean of 6.07. Their density-of-states mass, with all bands and valleys, is 6.75 mₑ. At the edge's own wavevector, the next band of its spin lies 0.27 eV higher. Among the states within 0.1 eV of the edge, that vertical distance falls to about 0.22 eV.", "Holes: 0.37 mₑ along b, 18.0 at 25° from [101] and 1200 at 11° from [10−1], with a harmonic mean of 1.08. Their density-of-states mass, with all bands and valleys, is 2.74 mₑ. At the edge's own wavevector, the next band of its spin lies 0.58 eV lower. Among the states within 0.1 eV of the edge, that vertical distance falls to about 0.46 eV.", "The gap of these bands, 0.38 eV, is well under HSE06's, 1.74, so their edges may be other states than the real ones, or have other shapes.", "The magnetic cell is twice as large as the crystal's primitive cell. That folds the bands, so the next band can be the same one, brought from another wavevector.", "The remaining notes are on the crystal's structure and ground state.", "The ground state's moments on uranium are the spins alone, without the orbital moments that spin–orbit coupling brings. The real moments on uranium, and their order, may be quite different, and in many such metals they vanish.", "The magnetic order is undecided, since the lowest states are too close to rank with confidence.", "In r²SCAN+rVV10, a gap as narrow as this crystal's is often half the real one, or less."], "on_the_method": {"known_error": "We have no test on magnets or on bands as narrow as its electrons', whose masses depend strongly on the functional, and whose real carriers often hop as small polarons."}}, "run_times": {"this_property": ["r²SCAN+rVV10 single point with band energies, 6 runs (18 atoms, 144 k-points, spin-polarised): from 55 s (bands at 35 k-points) to 3.3 min (bands at 320 k-points) on 16 vCPUs (Intel Xeon), summing to 12 min.", "BoltzTraP2, band interpolation and Boltzmann transport (18 atoms, 8 bands, 407 irreducible k-points): 5 s on 4 vCPUs (AMD EPYC).", "Together these used 3.2 vCPU-hours."]}}